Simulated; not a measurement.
{"formula": "Sr2AcSbO6", "space_group": "P2_1/c", "property": "Mössbauer parameters", "of": {"nucleus": "121Sb"}, "method": {"name": "r²SCAN", "program": "dft", "known_error": "In our tests its isomer shifts missed 16 measured ones by 0.5 mm/s on average, and its quadrupole couplings missed 83 measured ones of various elements, three of them Sb's, by 10% in the median."}, "notes": ["The parameters are for atoms at rest. Velocities are for the γ ray of 37.13 keV. The coupling is eQVzz, for the ground level's tabulated quadrupole moment Q of −543 mb (Stone, IAEA, INDC(NDS)-0833, 2021).", "The isomer shift is against InSb, from the density at the nucleus by a straight line that is fitted to the measured shifts of 16 sites. In our tests that line put InSb itself at +0.47 mm/s, and not at zero. How well it ranks similar crystals hasn't been tested.", "Spin–orbit coupling is left out, which can move the gradients at and beside Sb. In our tests it moved some heavy elements' by next to nothing, and Bi's in Bi₂Se₃ by over half.", "Where the asymmetry is near 1, the signs and Vzz's axis say little.", "The remaining notes are on the crystal's structure and ground state.", "The gap in r²SCAN is typically 20 to 30% too narrow, by our tests."], "values": {"sites": {"Sb": {"isomer_shift_mm_per_s": 7.97, "quadrupole_coupling_mm_per_s": 0.78, "Vzz_1e21_V_per_m2": -1.78, "asymmetry": 0.9, "Vzz_axis": "at 14° to its shortest bond (to O)"}}}, "structure": {"cell": {"a": 5.944, "b": 6.157, "c": 10.367, "beta": 124.53}, "sites": [["Sr", "4e", 0.2612, 0.0469, 0.7469], ["Ac", "2a", 0, 0, 0], ["Sb", "2d", 0.5, 0, 0.5], ["O", "4e", 0.1747, 0.0489, 0.2795], ["O", "4e", 0.2755, 0.6786, 0.0478], ["O", "4e", 0.3937, 0.2318, 0.0652]], "relaxed_in": "r²SCAN", "starting_structure": "a calculated one from the Alexandria database"}, "ground_state": {"method": "r²SCAN", "program": "dft", "energy_above_hull_meV_per_atom": 15, "magnetic_order": "none"}, "notes_on_the_results": {"notes": ["By Löwdin's projections, Sb's valence shell holds 0.97 s and 1.78 p electrons, of which the p orbital along the axis of Vzz holds 0.59 electrons, and the two across it 0.59 each on average. These counts move charge from anions to cations, so they compare only between sites with like neighbours, and to about 0.03 electron. In our tests an imbalance of under 0.2 electron followed the gradient poorly. In a few test crystals an s electron was worth about −19 mm/s of shift, and a p electron +1."]}, "run_times": {"this_property": ["r²SCAN single point with electric field gradients (20 atoms, 120 k-points): 29 s on 16 vCPUs (Intel Xeon).", "r²SCAN single point (20 atoms, 120 k-points): 33 s on 16 vCPUs (Intel Xeon).", "Together these used 17 vCPU-minutes."]}}